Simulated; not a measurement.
{"formula": "ScRh2IrB", "space_group": "P4/mmm", "property": "electric field gradients and quadrupole couplings", "method": {"name": "r²SCAN", "program": "dft", "known_error": "These runs use's own PAW data, which differ from the ground state's."}, "notes": ["The gradients are for atoms at rest. Vzz is the tensor's principal value of largest size. A coupling is the size of eQVzz/h, for the isotope's tabulated quadrupole moment Q (Stone, IAEA, INDC(NDS)-0833, 2021).", "Spin–orbit coupling is left out, which can move the gradients at and beside Ir. In our tests it moved some heavy elements' by next to nothing, and Bi's in Bi₂Se₃ by over half."], "caution": "Some of these results are doubtful; see the notes after them.", "structure": {"cell": {"a": 4.101, "c": 4.098}, "sites": [["Sc", "1a", 0, 0, 0], ["Rh", "2e", 0, 0.5, 0.5], ["Ir", "1c", 0.5, 0.5, 0], ["B", "1d", 0.5, 0.5, 0.5]], "relaxed_in": "r²SCAN", "starting_structure": "a calculated one from the Alexandria database"}, "values": {"sites": {"Sc": {"Vzz_1e21_V_per_m2": 0.85, "asymmetry": 0.0, "isotope": "45Sc", "quadrupole_coupling_size_MHz": 4.53, "highest_NQR_line_MHz": 0.97}, "Rh": {"Vzz_1e21_V_per_m2": -2.49, "asymmetry": 0.12}, "Ir": {"Vzz_1e21_V_per_m2": -20.7, "asymmetry": 0.0, "Vzz_axis": "along c (towards a neighbouring B)", "isotope": "191Ir", "quadrupole_coupling_size_MHz": 408, "highest_NQR_line_MHz": 204}, "B": {"Vzz_1e21_V_per_m2": -0.3, "asymmetry": 0.0, "isotope": "11B", "quadrupole_coupling_size_MHz": 0.296, "highest_NQR_line_MHz": 0.148}}}, "ground_state": {"method": "r²SCAN", "program": "dft", "energy_above_hull_meV_per_atom": 18, "magnetic_order": "none"}, "notes_on_the_results": {"notes": ["By Löwdin's projections in the DFT code, Ir's d orbitals hold 7.98 electrons, and dxy + dx²−y² − (dxz + dyz)/2 − dz² is +0.38, with z along the axis of Vzz. These counts move charge from anions to cations, so they compare only between sites with like neighbours, and to about 0.03 electron. A positive imbalance makes Vzz more positive, but uneven p orbitals, which aren't counted, often outweigh it.", "The gradient at Ir is less sure than the known error says.", "At Sc, Rh and B, a coarser mesh of k-points may change the gradient by up to a quarter, or by 0.04 × 10²¹ V/m² where it is small."]}, "run_times": {"this_property": ["r²SCAN single point with electric field gradients (5 atoms, 5,488 k-points): 43 s on 4 vCPUs (Intel Xeon).", "r²SCAN single point with electric field gradients on a coarser k-mesh as a check (5 atoms, 2,662 k-points): 34 s on 4 vCPUs (Intel Xeon).", "r²SCAN single point (5 atoms, 1,296 k-points): 11 s on 4 vCPUs (AMD EPYC).", "Together these used 5.9 vCPU-minutes."]}}